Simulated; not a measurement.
{"formula": "K2Sn(NH2)6", "space_group": "R-3", "property": "lattice thermal conductivity", "of": {"temperature_K": 600}, "method": {"name": "the phonons' Boltzmann equation with three-phonon, four-phonon and isotope scattering, and wave-like tunnelling between branches, on forces from r²SCAN", "program": "The DFT code, phono3py 4.13 and FourPhonon 1.3, with our own scripts for the force constants", "known_error": "In our tests near 300 K, some in PBEsol, crystals that were too anharmonic for this method or had imaginary modes came out at 0.3 to 4 times the measured value."}, "notes": ["The crystal is taken as perfectly ordered, and any mixing of its elements on one kind of site, as in a solid solution, would usually lower the conductivity, and greatly if their masses differ widely.", "Wavevectors q are in the reciprocal axes of the conventional cell.", "The values leave out spin–orbit coupling.", "The remaining notes are on the crystal's structure and ground state.", "The gap in r²SCAN is typically 20 to 30% too narrow, by our tests."], "caution": "Some of these results are doubtful; see the notes after them.", "values": {"conductivity_W_per_m_K": null}, "structure": {"cell": {"a": 6.317, "c": 20.026}, "sites": [["K", "6c", 0, 0, 0.178], ["Sn", "3a", 0, 0, 0], ["N", "18f", 0.003, 0.2795, 0.0657], ["H", "18f", 0.0421, 0.7636, 0.2957], ["H", "18f", 0.0692, 0.5534, 0.2584]], "relaxed_in": "r²SCAN", "starting_structure": "a calculated one from the Materials Project"}, "ground_state": {"method": "r²SCAN", "program": "dft", "energy_above_hull_meV_per_atom": 0, "magnetic_order": "none"}, "notes_on_the_results": {"notes": ["The conductivity isn't settled, since the calculation gives its phonons a mean width of 95.8% of their frequencies, counting none as over 100%, which is too wide for the method, whose limit is 8%. That width may be the method's error, since the crystal has stiff bonds, with phonons up to 3503 cm⁻¹, and where such bonds swing, as in a molecular ion, this method can overstate four-phonon scattering. Without four-phonon scattering, whose calculated rates are unsure once they are so high, the mean width would be 7.9%. The fitted force constants give no imaginary phonon.", "The solution itself came to 5.15 W/(m K), as a mean over directions. That and the figures below may be far off, and count as no values. In our tests, crystals that were too anharmonic mostly came out at 0.4 to 0.9 times their measured conductivities, but CuI at 4 times. The force constants were fitted to the forces in 68 randomly displaced supercells, with Born charges found by perturbation theory with r²SCAN.", "By direction, the solution came to 6.41 W/(m K) in the plane of a and b, and 2.63 along c.", "The heat capacity is 2.60 MJ/(m³ K). In displacements as large as classical thermal motion's, the cubic forces are 28% of the harmonic ones. The strongest bonds set that figure, which says little of a loosely held atom. Over all the modes, most of which carry little heat, the phonons' widths are on average 95.8% of their frequencies, and would be 7.9% without four-phonon scattering. Four-phonon collisions make 91% of the scattering of those that carry the heat.", "Half of the heat is carried by phonons below 35 cm⁻¹, and nine tenths below 69, in a spectrum that reaches 3503 and whose widest gap runs from 1562 to 3415. Half is carried by free paths of over 0.59 nm, in modes that hold 0.76% of the heat capacity. Half is carried by phonons that are faster than 2.3 km/s, and half by those that live longer than 0.29 ps. These medians follow whichever modes still carry the heat, so more scattering can raise them. Those figures are of the mean over directions. In the worst one, half of the heat is carried by modes that hold 0.82% of the heat capacity, and the carriers' velocities have a median component that way of 2.0 km/s, and their lifetimes a median of 0.19 ps. In the best, those are 0.33%, 1.5 km/s and 0.32 ps.", "By frequency, 10% of the heat is carried below 20 cm⁻¹, and from there, in steps of 10 cm⁻¹, the shares are 27, 17, 21, 12, 4, 2, 1 and 1%, with 4% above 100. By branch, counted from the lowest at each wavevector, the first 6 carry 29, 30, 33, 2, 1 and 2%, and the other 57 together 3%.", "These are the 8 modes with the largest shares of the heat on this mesh of 225 wavevectors, each with its number of equivalent wavevectors, its frequency, speed and lifetime, and their joint share: branch 3 at q = (0, 0, 1/3), ×2, 25 cm⁻¹, 4.4 km/s, 1.9 ps, 8.2%; branch 3 at q = (0, 1/5, 1/3), ×6, 41 cm⁻¹, 3.4 km/s, 0.33 ps, 5.7%; branch 1 at q = (1/5, 0, 0), ×6, 13 cm⁻¹, 1.8 km/s, 0.91 ps, 5.5%; branch 3 at q = (1/5, 0, 0), ×6, 34 cm⁻¹, 2.9 km/s, 0.33 ps, 5.1%; branch 2 at q = (1/5, 0, 0), ×6, 27 cm⁻¹, 2.8 km/s, 0.35 ps, 4.9%; branch 1 at q = (0, 1/5, 1/3), ×6, 23 cm⁻¹, 2.5 km/s, 0.41 ps, 3.7%; branch 1 at q = (2/5, −1/5, 1/3), ×6, 36 cm⁻¹, 2.7 km/s, 0.44 ps, 3.3%; branch 2 at q = (1/5, 0, 1/3), ×6, 23 cm⁻¹, 1.9 km/s, 0.58 ps, 3.1%. The modes nearest Γ also stand for the longer waves that the mesh misses, so their shares, and those of the lowest frequencies, depend on the mesh. The four-phonon rates are sampled at random, so the lifetime and share of a mode that is scattered mostly that way can be far off.", "It would be 15% higher without four-phonon scattering, the same with one isotope of each element, and the same by relaxation times. Tunnelling between modes gives 99% of it, or 5.1 W/(m K), which is left out of the shares of the heat above. In grains of 100 nm, whose walls scatter every phonon, it is 5.15 W/(m K), or 100% as much. That includes 5.1 W/(m K) of tunnelling, which was calculated again with the walls' scattering added to the modes' widths. Of the heat in those grains, tunnelling aside, half is carried below 35 cm⁻¹ and nine tenths below 69, and the lowest three branches carry 91%. With tunnelling, the conductivity within such a grain is 6.41 W/(m K) along a, 6.41 along b and 2.63 along c. Tunnelling isn't calculated again for the mean values without four-phonon scattering and with one isotope of each element, but is held at 5.1 W/(m K).", "By the fitted force constants, the lowest optical mode at Γ is 99 cm⁻¹, moving the atoms mostly perpendicular to c, with 67% of its kinetic energy on K and 25% on Sn; and the lowest mode of the waves that double the cell, at q = (1/2, 0, 1/2), is 26 cm⁻¹, with 41% of its kinetic energy on Sn, 28% on K and 27% on N. Under 40 cm⁻¹ the fit can be off by tens of cm⁻¹, and can hide a weak instability. A mode can be low because its atoms are heavy, so these shares needn't show which atom is held most loosely.", "At 600 K its phonons are strongly damped. Heat then also shifts their frequencies, which is left out, and can change the value by a third or more. The widths and the four-phonon share may be too high, and the conductivity too low, since the crystal has stiff bonds, with phonons up to 3503 cm⁻¹, and where such bonds swing, as in a molecular ion, this method can overstate four-phonon scattering. Hydrogen's zero-point motion is large, and its effect on the force constants is left out. In our test, r²SCAN gave LiH 1.5 times its measured conductivity, and NaH 3 times a pressed pellet's.", "In its harmonic spectrum, by frozen waves, a mode at Γ or on the zone's boundary is too soft, beside the calculation's noise, to be sure of its frequency or that it's real."]}, "run_times": {"this_property": ["Drawing of randomly displaced supercells: 2 s on 4 vCPUs (AMD EPYC).", "r²SCAN single point, 58 runs: from 6 s (63 atoms, 2×2×2 k-mesh) to 15 s (105 atoms, 2×2×2 k-mesh) on 16 vCPUs, summing to 8.2 min.", "r²SCAN single point, 14 runs: from 11 s to 16 s (both of those: 63 atoms, 4 k-points) on 4 vCPUs (AMD EPYC), summing to 3.3 min.", "r²SCAN DFPT permittivity and Born charges with their ground state (21 atoms, 81 k-points, further k-points of its own for the field's response): 11 s on 16 vCPUs (AMD EPYC).", "phono3py and FourPhonon, phonon Boltzmann transport with three-phonon scattering and randomly sampled four-phonon processes, after a fit of force constants to given forces (21 atoms, 225 three-phonon q-points): 2.4 min on 16 vCPUs (AMD EPYC).", "Together these used 3.1 vCPU-hours."]}}